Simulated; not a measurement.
{"formula": "Ga3AlAs4", "space_group": "P-43m", "property": "a dopant's or impurity's charge states, levels and formation energy", "of": {"defect": "Si on Ga's site"}, "series": ["Guests on Ga's site in Ga3AlAs4 (P-43m)", "Si on Ga's site in different crystals"], "results": {"r²SCAN": {"method": {"name": "r²SCAN supercell at one k-point, searched from several starting structures in PBEsol, corrected for its size, and set against HSE06's band edges, with the energies of the states that are stable or nearly so from a larger supercell of 96 atoms at four k-points", "program": "VASP 6.6.1 for the supercells and the alignment of the band edges, and our DFT code for the host's permittivities, gap in HSE06 and competing phases, with our own scripts for the search, the relaxations and the size correction", "known_error": "As it's run here, 16 levels of single donors were 0.12 eV from measured ones on average, or 39% of their mean depth. It gave no value for 4 more, which may be the harder ones. The tests of the method as it's run here weren't blind: the calculation, and our rules for which values count, were refined after results on those cases had been seen, though nothing was fitted to them. With earlier builds and no larger supercell, a blind test missed our pass mark on 20 donors, whose depths were 0.15 eV from measured ones on average (75% of the mean depth). Formation energies were checked only for 8 interstitial 3d metals in Si, and were 0.43 eV (16%) from measured ones on average, and mostly too low.", "formation_energies": "They are VASP's, all lowered by 0.01 eV, which is our DFT code's difference from it on single points at a charge of +1, each with its own elements. That is because VASP's PAW files here are lighter."}, "values": {"host_band_gap_in_HSE06_eV": 1.67, "stable_charges": [1, 0], "transition_levels": [{"charges": "+1/0", "rests_on": "a hydrogen-like model with r²SCAN's band mass", "above_valence_band_eV": 1.66, "below_conduction_band_eV": 0.01, "kind": "shallow donor"}], "formation_energy_with_fermi_level_at_valence_band_top_eV": {"+1": -0.45, "0": 1.22, "-1": 3.35}, "formation_energy_with_fermi_level_in_mid_gap_eV": 0.39, "growth_for_these_energies": {"favours_the_defect": "most", "chemical_potentials_from_elements_at_0_K_eV": {"Si": -0.16, "Ga": -0.82}, "in_equilibrium_with": ["solid SiAs (structure by analogy)", "solid GaAs from the Materials Project"]}}, "bader_charges": {"method": "Bader's partition of r²SCAN's density in our DFT code, on VASP's structures and spins, in units of e. They are usually much smaller than formal charges.", "by_the_cell's_charge": {"+1": {"guest": 1.2, "atom_that_it_replaces": 0.77, "nearest_neighbours": [{"element": "As", "count": 4, "mean_charge": -1.12, "in_the_perfect_crystal": -1.1}]}}}, "second_code": {"method": "Our DFT code repeated the stable states in r²SCAN as single points on VASP's structures and spins, with its own PAW files and its own energies of the elements. It then searched each for a lower electronic state, with the spin free and the atoms held. The structures, the band edges, any change in a larger supercell and any hydrogen-like estimate are taken from the first calculation, so those aren't checked.", "formation_energy_from_the_elements_in_mid_gap": {"VASP_eV": 1.06, "dft_eV": 1.05, "difference_as_percent": -1.0}, "search_by_charge": {"+1": "It found no state more than 0.05 eV lower."}}}, "HSE06": {"method": {"name": "HSE06 supercell at one k-point, with the atoms relaxed from where r²SCAN left them after a search in PBEsol, and corrected for its size, with r²SCAN's changes of energy in a larger supercell of 96 atoms at four k-points", "program": "Our DFT code, after the semilocal runs in VASP 6.6.1, with our own scripts for the search, the relaxations and the size correction", "known_error": "As it's run here, 19 levels of single donors were 0.10 eV from measured ones on average, or 32% of their mean depth. It gave no value for 1 more, which may be the harder ones. The tests of the method as it's run here weren't blind: the calculation, and our rules for which values count, were refined after results on those cases had been seen, though nothing was fitted to them. With an earlier build of VASP, no larger supercell and the atoms held, a blind test missed our pass mark on 20 donors, whose depths were 0.13 eV from measured ones on average (59% of the mean depth)."}, "values": {"host_band_gap_eV": 1.67, "stable_charges": [1, 0], "transition_levels": [{"charges": "+1/0", "rests_on": "a hydrogen-like model with r²SCAN's band mass", "above_valence_band_eV": 1.67, "below_conduction_band_eV": 0.0, "kind": "shallow donor"}]}}, "DD-RSH-CAM": {"method": {"name": "DD-RSH-CAM supercell at one k-point, with the atoms relaxed from where r²SCAN left them after a search in PBEsol, and corrected for its size, with r²SCAN's changes of energy in a larger supercell of 96 atoms at four k-points", "program": "Our DFT code, after the semilocal runs in VASP 6.6.1, with our own scripts for the search, the relaxations and the size correction", "known_error": "As it's run here, 20 levels of single donors were 0.15 eV from measured ones on average, or 50% of their mean depth, and mostly too deep. The tests of the method as it's run here weren't blind: the calculation, and our rules for which values count, were refined after results on those cases had been seen, though nothing was fitted to them. With an earlier build of VASP, no larger supercell and the atoms held, a blind test missed our pass mark on 17 donors, whose depths were 0.19 eV from measured ones on average (79% of the mean depth)."}, "values": {"host_band_gap_eV": 1.89, "stable_charges": [1, 0], "transition_levels": [{"charges": "+1/0", "above_valence_band_eV": 1.86, "below_conduction_band_eV": 0.03, "doubt": "One of its states may have a widely spread carrier, so it is less sure"}]}}}, "agreement": "The functionals r²SCAN, HSE06 and DD-RSH-CAM agree that this defect can turn positive (a donor level), and that it is stable at a charge of +1 and 0. A level counts here however deep it is, and needn't dope the crystal. The one level that can be compared is (+1/0): r²SCAN, HSE06 and DD-RSH-CAM put it 99%, 100% and 98% of the way up their gaps, and differ by 2% of the gap. In r²SCAN and HSE06 it is taken as shallow, with a hydrogen-like model's depth. These results aren't independent: the hybrids start from r²SCAN's structures and spins, or from each other's, and try no other charge, and r²SCAN takes HSE06's band edges.", "formation_energy_from_the_elements_in_mid_gap": {"about": "The guest comes from its element at 0 K, and any atom that it replaces returns to its own, so no compound limits their chemical potentials. The Fermi level is in the middle of HSE06's gap, and each method has its own lowest charge there. The elements have r²SCAN's structures and magnetic orders in each method, but for weak moments and moves worth under 0.05 eV, and any change that r²SCAN found in a larger supercell is added in each. Unless it's noted otherwise, the r²SCAN and rev-vdW-DF2 values are VASP's, shifted by our DFT code's difference from it on single points in r²SCAN. The HSE06 value comes from the same code and supercells as its levels, with no dispersion forces. The rev-vdW-DF2 value comes from single points in VASP on r²SCAN's structures and spins, at each charge within 0.5 eV of the lowest in r²SCAN. HSE06's and rev-vdW-DF2's formation energies haven't been checked against measurements.", "r²SCAN": {"program": "VASP, shifted towards our DFT code", "charge": 1, "energy_eV": 1.05}, "HSE06": {"program": "our DFT code", "charge": 1, "energy_eV": 1.0, "by_charge_with_fermi_level_at_valence_band_top_eV": {"+1": 0.17}}, "rev-vdW-DF2": {"program": "VASP, shifted towards our DFT code", "charge": 1, "energy_eV": 0.88}, "agreement": {"on_the_sign": "they agree", "spread_eV": 0.17, "spread_as_percent_of_the_mean_size": 17}}, "explaining_quantities": {"about": "These are for the first supercell, and the charges that came out stable, except those whose energy is only an estimate. Each functional relaxes from the last one's structure, and stops once it's predicted to gain under 8 meV more (16 in r²SCAN, after its first step), so distances may be a few hundredths of an Å off its own minimum, or still the last one's. One k-point can split bonds that should be equal, by as much as 6% for a soft centre in a narrow gap, and so a splitting of that size doesn't show a real distortion. A guest's move off its site may be false too. Orbitals are Kohn–Sham ones at the supercell's one k-point, which misses the band edges, and count from that functional's own valence-band top with no correction for the cell's charge, so they aren't transition levels. The nearest atoms needn't all be bonded.", "host_band_edges_on_r²SCAN's_structure_with_the_mean_potentials_aligned": {"r²SCAN": {"valence_band_top_eV": 0.0, "conduction_band_bottom_eV": 1.28}, "HSE06": {"valence_band_top_eV": -0.18, "conduction_band_bottom_eV": 1.49}}, "host_static_permittivity_in_r²SCAN_principal_values": [12.6, 12.6, 12.6], "r²SCAN": {"moments_and_shares": "within VASP's atomic spheres", "nearest_atoms_of_the_replaced_atom_Å": {"As": [2.46, 2.46, 2.46, 2.46]}, "by_charge": {"+1": {"no_atom_moved_in_this_functional": true, "nearest_atoms_Å": {"As": [2.39, 2.39, 2.39, 2.4]}, "guest_off_its_site_Å": 0.01, "largest_move_of_a_host_atom_Å": 0.07, "the_cell's_moment_μB": 0, "highest_filled_orbital": {"eV": -0.7, "percent_on_the_guest": 0}, "lowest_empty_orbital": {"eV": 1.77, "percent_on_the_guest": 9}}}}, "HSE06": {"moments_and_shares": "Hirshfeld's and Voronoi's, in our DFT code", "nearest_atoms_of_the_replaced_atom_Å": {"As": [2.46, 2.46, 2.46, 2.46]}, "by_charge": {"+1": {"no_atom_moved_in_this_functional": true, "nearest_atoms_Å": {"As": [2.39, 2.39, 2.39, 2.4]}, "guest_off_its_site_Å": 0.01, "largest_move_of_a_host_atom_Å": 0.07, "the_cell's_moment_μB": 0, "highest_filled_orbital": {"eV": -0.74, "percent_on_the_guest": 0}, "lowest_empty_orbital": {"eV": 2.12, "percent_on_the_guest": 6}}}}, "DD-RSH-CAM": {"moments_and_shares": "Hirshfeld's and Voronoi's, in our DFT code", "nearest_atoms_of_the_replaced_atom_Å": {"As": [2.46, 2.46, 2.46, 2.46]}, "by_charge": {"+1": {"nearest_atoms_Å": {"As": [2.38, 2.38, 2.38, 2.38]}, "guest_off_its_site_Å": 0.01, "largest_move_of_a_host_atom_Å": 0.08, "the_cell's_moment_μB": 0, "highest_filled_orbital": {"eV": -0.72, "percent_on_the_guest": 0}, "lowest_empty_orbital": {"eV": 2.16, "percent_on_the_guest": 6}}, "0": {"nearest_atoms_Å": {"As": [2.39, 2.39, 2.4, 2.41]}, "guest_off_its_site_Å": 0.03, "largest_move_of_a_host_atom_Å": 0.08, "the_cell's_moment_μB": 1, "moment_on_the_guest_μB": 0.06, "highest_filled_orbital": {"eV": 1.76, "percent_on_the_guest": 6}, "lowest_empty_orbital": {"eV": 2.17, "percent_on_the_guest": 6}}}}}, "structure": {"host": {"relaxed_in": "r²SCAN", "relaxed_by": "our DFT code", "cell": {"a": 5.671}, "sites": [["Ga", "3c", 0, 0.5, 0.5], ["Al", "1a", 0, 0, 0], ["As", "4e", 0.2498, 0.2498, 0.2498]], "starting_structure": "an ordered model of a disordered alloy, made by putting other elements into a structure from the Materials Project or the Crystallography Open Database and relaxing it with the learned potential PET-OMat"}, "defect_in_r²SCAN": {"supercell_vectors_Å": [[-5.671, -5.671, 5.671], [-5.671, 5.671, 5.671], [-5.671, 0.0, -11.342]], "the_16_nearest_atoms_from_the_guest_by_charge_Å": {"+1": [["As", -1.38, -1.38, 1.38], ["As", 1.39, 1.38, 1.38], ["As", -1.38, 1.38, -1.38], ["As", 1.39, -1.38, -1.39], ["Al", 0.04, -2.82, 2.82], ["Ga", -2.83, -2.83, -0.04], ["Al", -0.03, -2.82, -2.83], ["Al", -0.02, 2.82, 2.83], ["Ga", 2.83, -2.83, 0.04], ["Al", 0.03, 2.83, -2.84], ["Ga", -2.84, 2.83, 0.03], ["Ga", 2.84, 2.82, -0.03], ["Ga", 2.84, -0.04, 2.83], ["Ga", -2.83, -0.03, -2.84], ["Ga", -2.83, 0.03, 2.84], ["Ga", 2.84, 0.03, -2.85]]}}}, "notes": {"on all the methods": ["Charges from +1 to −1 were calculated, in a supercell of 48 atoms whose images lie 9.8 Å apart. There, at one mean-value k-point, away from Γ, VASP relaxed 28 defect structures with PBEsol, and then, with r²SCAN, the best at each charge that the defect held. A relaxation stops, often at its first step in the second functional, once it is predicted to gain under 4 meV more in the first or 8 meV in the second (16 after its first step), and that gain is counted. One that runs out of steps may have up to 50 meV left. The size correction (after Kumagai and Oba) uses a static permittivity of 12.6. Of the structures in PBEsol, 16 began from random distortions, at charges of +1 and −1, and twelve of these came to no usable end. Where PBEsol left other forms near the best there, the lowest few were relaxed in r²SCAN too. Last, one in PBEsol began from the best structure of a nearby charge. That stage found no clearly lower state that is counted.", "Only the nearest neighbours are listed, so longer bonds may be left out.", "Every value leaves out spin–orbit coupling, which in r²SCAN narrows the host's gap by 0.10 eV (8%).", "The host was relaxed with its symmetry kept. On a coarser k-mesh that both codes took, VASP's gap with the supercell's PAW files differs from our DFT code's in HSE06 by −0.017 eV (−1.0%), and in DD-RSH-CAM by −0.084 eV (−4.5%). The conduction-band bottom is set by our DFT code's gap, so depths below it from VASP's cells would change by as much against VASP's own.", "DD-RSH-CAM's share of exact exchange comes from the electronic permittivity in r²SCAN, and wasn't made self-consistent. Fitted to the screening in the random-phase approximation on r²SCAN's bands, its inverse range is 1.20 Å⁻¹.", "The search can still miss a lower structure. In 91 settled defects of a random sample, twelve further random starting structures at each charge that they held lowered the least energy at some Fermi level by over 0.1 eV in 11, in r²SCAN's first supercell. The median of those falls was 0.4 eV (17% of the gap), and the largest 1.9 eV. Counting unstable charges too, 27 of 424 states fell by over 0.1 eV. This record's values include no such further random structures.", "To scale any error here, 0.1 eV is 6% of this crystal's gap in HSE06. The tests and other runs of ours that the methods' notes cite mostly used earlier builds of the programs."], "on r²SCAN": ["Aligned by the mean electrostatic potential, HSE06's valence-band top lies 0.18 eV below r²SCAN's, and its conduction-band bottom 0.21 eV above r²SCAN's, whose gap is 1.28 eV with the supercell's settings. Unless it is said below, a deep level stays put while those edges move, so its depth changes by that edge's shift.", "With r²SCAN, VASP also relaxed the states that are stable or nearly so in a larger supercell, of 96 atoms whose images lie 13.9 Å apart, and corrected them likewise. That changed their energies by +0.01 eV at +1. In that cell they and the perfect crystal were last relaxed with four k-points in place of one, which by itself changed their energies by up to 0.01 eV. The results include those changes, while the structures are the first cell's. Any other charge takes the change of the nearest one that was repeated. Counting from the valence-band top, the first cell alone gave (+1/0) shallow, under 0.01 eV from the conduction-band bottom by a hydrogen-like model.", "The level (+1/0) is shallow: no deeper state of its electron was found by a search that began in PBEsol, and a hydrogen-like model with a calculated band mass of 0.099 free-electron masses binds it by under 0.01 eV. No negative state was found to be stable in the gap (though the crossing (+1/−1) lies only 0.23 eV inside the conduction band).", "At a charge of +1, it has 4 As at 2.39 Å, where Ga had 4 As at 2.46 Å.", "At a charge of −1 it or the atoms near it can rearrange, but the best such structure that was found misses being stable by 0.46 eV where it comes nearest: it has 3 As at 2.41 Å and 1 Al at 2.78 Å, where Ga had 4 As at 2.46 Å (of which 1 As is now 3.64 Å away), and lies 1.4 Å off the site.", "These energies put the crystal 3 meV per atom above its competing phases of other formulas, which is within the functional's error, so it is taken as level with them, which narrows the chemical potentials' range or fixes them.", "With the Fermi level less than 0.45 eV above the valence-band top its energy is below zero, so it would form until it had pushed the Fermi level back.", "The chemical potentials rest on energies at 0 K in r²SCAN, by our DFT code, of the elements, the host and any competing phases, each relaxed within its symmetry and searched for lower magnetic states in small cells. Those phases were picked from lists of known and predicted crystals by earlier calculations and learned potentials' estimates, so one may have been missed. Unmeasured cells that seem to be only the host with a little of the guest weren't counted.", "The formation energy depends only on the difference between the two chemical potentials, and other pairs may give the same.", "The potentials depend on a compound of which our lists have no measured structure. If it isn't really so stable, the defect would usually cost less."], "on HSE06": ["Our DFT code then relaxed the perfect cell and three of the defect's structures in HSE06, on the same lattice. The perfect cell's atoms hardly moved. The valence-band top and the gap of 1.67 eV are HSE06's by our DFT code for the crystal's own cell, whose atoms were relaxed likewise, but on a k-mesh and with its symmetry kept. That hardly changed the gap.", "At each structure's end our DFT code searched for a lower electronic state, with the net spin free. The atoms were held in that search, so it can miss a state that is lower only once they have moved. For the states that count it found none more than 0.03 eV lower.", "With r²SCAN, VASP also relaxed the states that are stable or nearly so in a larger supercell, of 96 atoms whose images lie 13.9 Å apart, and corrected them likewise. That changed their energies by +0.01 eV at +1. In that cell they and the perfect crystal were last relaxed with four k-points in place of one, which by itself changed their energies by up to 0.01 eV. HSE06 wasn't run in that cell, and its energies at those charges are given the same changes. Any other charge takes the change of the nearest one that was repeated.", "As the Fermi level rises through the gap, the defect's charge goes from +1 to 0. (+1/0) is shallow: no deeper state of its electron was found, and a hydrogen-like model with a calculated band mass of 0.099 free-electron masses binds it by under 0.01 eV. No negative state was found to be stable in the gap (though the crossing (+1/−1) lies only 0.27 eV inside the conduction band).", "Counting from the valence-band top, the study from r²SCAN's energies, in the same gap, has (+1/0) shallow, under 0.01 eV from the conduction-band bottom by a hydrogen-like model.", "At a charge of +1, it has 4 As at 2.39 Å, where Ga had 4 As at 2.46 Å.", "At a charge of −1 it can rearrange, but the best such structure that was found misses being stable by 0.54 eV where it comes nearest: it has 3 As at 2.40 Å and 1 Al at 2.78 Å, where Ga had 4 As at 2.46 Å (of which 1 As is now 3.57 Å away), and lies 1.4 Å off the site.", "The defect's own relaxation in HSE06 gained 0.00 eV at +1, 0.00 eV at 0 and 0.02 eV at −1.", "A shallow level's depth isn't the hybrid's own, since the model takes the mass and permittivity that the study in r²SCAN used."], "on DD-RSH-CAM": ["Our DFT code then relaxed the perfect cell and three of the defect's structures in DD-RSH-CAM, on the same lattice. The perfect cell's atoms moved by up to 0.01 Å, which gained 0.01 eV, and the defect's structures were given the same moves beforehand. The valence-band top and the gap of 1.89 eV are DD-RSH-CAM's by our DFT code for the crystal's own cell, whose atoms were relaxed likewise, but on a k-mesh and with its symmetry kept. That widened the gap by 0.01 eV. DD-RSH-CAM's share of exact exchange falls from 100% at short range to 9% at long range, which is the inverse of the crystal's electronic permittivity, and is half way between at 0.4 Å.", "A carrier is widely spread in the hybrid. Such an electron's level is less sure.", "At each structure's end our DFT code searched for a lower electronic state, with the net spin free. The atoms were held in that search, so it can miss a state that is lower only once they have moved. For the states that count it found none more than 0.03 eV lower.", "With r²SCAN, VASP also relaxed the states that are stable or nearly so in a larger supercell, of 96 atoms whose images lie 13.9 Å apart, and corrected them likewise. That changed their energies by +0.01 eV at +1. In that cell they and the perfect crystal were last relaxed with four k-points in place of one, which by itself changed their energies by up to 0.01 eV. DD-RSH-CAM wasn't run in that cell, and its energies at those charges are given the same changes. Any other charge takes the change of the nearest one that was repeated.", "As the Fermi level rises through the gap, the defect's charge goes from +1 to 0. (+1/0) lies 1.86 eV above the valence-band top and 0.03 eV below the conduction-band bottom. No negative state was found to be stable in the gap (though the crossing (0/−1) lies only 0.18 eV inside the conduction band).", "Counting from the valence-band top, the study from r²SCAN's energies, in HSE06's gap of 1.7 eV, has (+1/0) shallow, under 0.01 eV from the conduction-band bottom by a hydrogen-like model.", "At a charge of +1, it has 4 As at 2.38 Å, where Ga had 4 As at 2.46 Å. At a charge of 0, with one unpaired electron, it has 4 As at 2.40 Å, where Ga had 4 As at 2.46 Å.", "At a charge of −1 it can rearrange, but the best such structure that was found misses being stable by 0.18 eV where it comes nearest: it has 3 As at 2.39 Å and 1 Al at 2.78 Å, where Ga had 4 As at 2.46 Å (of which 1 As is now 3.54 Å away), and lies 1.4 Å off the site.", "The defect's own relaxation in DD-RSH-CAM gained 0.00 eV at +1, 0.01 eV at 0 and 0.03 eV at −1. At a charge of 0 a carrier has a wide orbital, which in so small a cell gains up to 0.17 eV too much by exchange with itself, so it may be bound that much less."]}, "run_times": ["HSE06 single point, with a search for lower states, in our DFT code (48 atoms): 113 s on 8 vCPUs (AMD EPYC).", "HSE06 relaxation, with a search for lower states, in our DFT code, 4 runs (48 atoms): 70 to 206 s each on 8 vCPUs (AMD EPYC).", "HSE06 band edges of the host in our DFT code (8 atoms): 5 s on 16 vCPUs (AMD EPYC).", "HSE06 relaxation of the host's own cell in our DFT code (8 atoms): 14 s on 8 vCPUs (AMD EPYC).", "HSE06 band edges of the host in our DFT code (8 atoms): 12 s on 8 vCPUs (AMD EPYC).", "DD-RSH-CAM single point, with a search for lower states, in our DFT code (48 atoms): 141 s on 8 vCPUs (AMD EPYC).", "DD-RSH-CAM relaxation, with a search for lower states, in our DFT code, 4 runs (48 atoms): 105 to 337 s each on 8 vCPUs (AMD EPYC).", "DD-RSH-CAM band edges of the host in our DFT code (8 atoms): 8 s on 16 vCPUs (AMD EPYC).", "DD-RSH-CAM relaxation of the host's own cell in our DFT code (8 atoms): 29 s on 8 vCPUs (Intel Xeon).", "DD-RSH-CAM band edges of the host in our DFT code (8 atoms): 76 s on 8 vCPUs (Intel Xeon).", "HSE06 single point of a reference in our DFT code, 2 runs (2 to 4 atoms): 7 to 23 s each on 8 vCPUs (AMD EPYC).", "r²SCAN single point, with a search for lower states, in our DFT code, 2 runs (48 atoms): 27 to 37 s each on 8 vCPUs (AMD EPYC).", "r²SCAN single point of a reference in our DFT code, 2 runs (2 to 4 atoms): 2 to 4 s each on 8 vCPUs (AMD EPYC)."]}